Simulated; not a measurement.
{"material": "Ni(001) on NaCl(001) (rock salt structure)", "family": "metal films on oxides and halides", "design": {"metal": "Ni(001)", "substrate": "NaCl(001)"}, "interface": "Ni(001) on NaCl(001) (rock salt structure)", "metal_structure": "fcc", "model": "A clean film on a clean face, at 0 K. It is strained to a common cell with at least six of its atoms to a layer, and never to a smaller one or a multiple of that, even where the two lattices match, so it usually meets the face at many different sites. The work of adhesion is the work to part them, or twice the metal's surface energy if that is less. The contact angle follows from it by the Young–Dupré equation.", "method": "r²SCAN+rVV10 with PAW at 450 eV, in the DFT code. The learned potential PET-MAD searched for the face's reconstruction and the film's placing, and DFT relaxed the lowest that it found, with the ceramic's lower half held and the film's outer layers rigid. There is no dipole correction. Each material's crystal and surface energy, and an insulator's band edges, were calculated once beforehand, and aren't among this design's timed runs.", "check_against_measurements": {"summary": "The work of adhesion was compared with published wetting, mostly read at second hand (Harding 1970, Ogino 1973, Li 1992, Gladkikh 2015, and others). Nearly all is of liquid drops, whose works were divided by 0.78, the median ratio of the liquids' measured tensions to the calculated surface energies. On 46 pairs, changes were 0.73 J/m² off, against 0.84 for predicting none, but changes of substrate alone were no better than predicting none, and Fe, Co and Ni on silica came out about 1 J/m² too low. So the least change is supported only for a change of metal. A single contact angle, fitted to all pairs, does better, at 0.60. Pairs that reacted in the laboratory were left out, though some are allowed here, such as Ti on MgO. The angle was not scored, and the height and the barrier are unchecked. Three pairs that were found later, on Y₂O₃ and BaTiO₃, were missed by 0.4 to 0.6 J/m², and leave those figures nearly as they are. Only 16 of the listed crystals were compared, so the rest are unchecked, as are films of Sb, Bi and compounds.", "properties": {"work of adhesion": {"bar": "missed, with an error in a change of 0.73 J/m² where at most 0.45 was allowed, and 73% of signs right where 80% were needed", "least_change_taken_as_resolved": "0.8 J/m²"}}, "failed": {"a work of adhesion's change between two substrates": "an error in a change of 0.68 J/m², against a bar of 0.45 and 0.60 for predicting no change"}}, "warnings": ["The pair was screened for reactions by a potential with no spin, which can miss this metal's."], "work_of_adhesion_J_per_m2": 0.54, "work_to_part_J_per_m2": 0.54, "work_to_part_before_sides_relax_J_per_m2": 0.65, "work_to_part_by_PET_MAD_J_per_m2": 0.29, "given_back_as_sides_relax_J_per_m2": {"film": 0.09, "ceramic": 0.02}, "contact_angle_degrees": 145, "metal_surface_energy_J_per_m2": 2.91, "ceramic_surface_energy_mean_of_both_faces_J_per_m2": 0.27, "first_layer_above_highest_ceramic_atom_angstrom": 2.57, "first_layer_to_nearest_ceramic_atom": {"Ni–Na": {"least_angstrom": 2.82, "mean_angstrom": 3.13, "film_atoms": 13, "film_atoms_near_the_least": 9, "near_means_within_angstrom": 0.35}, "Ni–Cl": {"least_angstrom": 2.5, "mean_angstrom": 3.09, "film_atoms": 13, "film_atoms_near_the_least": 4, "near_means_within_angstrom": 0.35}}, "in_the_top_angstrom_of_a_cell_of_the_bare_face": "1 Cl and 1 Na", "area_angstrom2": 77.5, "film_principal_strains": [-0.004, -0.004], "angle_as_laid_between_film_shortest_in_plane_bond_and_face_shortest_repeat_degrees": 29.7, "k_mesh": [3, 3, 1], "electron_barrier_with_HSE06_edges_eV": 2.34, "ceramic_HSE06_gap_on_its_mesh_eV": 6.65, "barrier_range_over_the_middle_atoms_eV": 0.26, "barrier_definition": "The bulk's HSE06 conduction edge, lined up on the electrostatic potential at the slab's middle atoms, less the slab's r²SCAN+rVV10 Fermi level. The range is the span of those atoms' line-ups. That span is between single sites of a thin, relaxed slab, and isn't the mean's error. In 173 test designs the innermost atoms alone moved the mean by at most about 0.25 eV.", "bulk_HSE06_and_r2SCAN_edges_seconds_on_16_CPUs": 3, "structure_relaxed_by_PET_MAD": {"cell_angstrom": [[3.937, 7.873, 0.0], [-7.873, 3.937, 0.0], [0.0, 0.0, 24.46]], "elements": ["Na", "Na", "Na", "Na", "Na", "Cl", "Cl", "Cl", "Cl", "Cl", "Na", "Na", "Na", "Na", "Na", "Cl", "Cl", "Cl", "Cl", "Cl", "Na", "Na", "Na", "Na", "Na", "Cl", "Cl", "Cl", "Cl", "Cl", "Ni", "Ni", "Ni", "Ni", "Ni", "Ni", "Ni", "Ni", "Ni", "Ni", "Ni", "Ni", "Ni", "Ni", "Ni", "Ni", "Ni", "Ni", "Ni", "Ni", "Ni", "Ni", "Ni", "Ni", "Ni", "Ni", "Ni", "Ni", "Ni", "Ni", "Ni", "Ni", "Ni", "Ni", "Ni", "Ni", "Ni", "Ni", "Ni", "Ni", "Ni", "Ni", "Ni", "Ni", "Ni", "Ni", "Ni", "Ni", "Ni", "Ni", "Ni", "Ni"], "positions_angstrom": [[-1.966, 5.905, 5.595], [-1.966, 9.842, 5.595], [-5.903, 5.905, 5.595], [1.97, 5.905, 5.595], [-1.966, 1.969, 5.595], [-3.935, 3.937, 5.5], [-3.935, 7.873, 5.5], [-7.872, 3.937, 5.5], [0.001, 3.937, 5.5], [0.001, 7.873, 5.5], [-3.937, 3.937, 8.342], [-3.937, 7.873, 8.342], [0.0, 0.0, 8.342], [-0.0, 3.937, 8.342], [-0.0, 7.873, 8.342], [-1.968, 5.905, 8.342], [-1.968, 9.842, 8.342], [-5.905, 5.905, 8.342], [1.968, 5.905, 8.342], [-1.968, 1.968, 8.342], [-2.037, 5.91, 11.161], [-1.912, 9.852, 11.143], [-5.902, 5.877, 11.156], [1.967, 5.922, 11.068], [-1.977, 2.057, 11.152], [-3.951, 3.951, 11.021], [-4.021, 7.895, 11.304], [-7.862, 3.874, 11.324], [-0.005, 4.061, 11.319], [0.104, 7.912, 11.318], [1.421, 16.909, 13.86], [-1.621, 12.368, 13.851], [-3.759, 11.167, 13.641], [-0.71, 15.692, 13.651], [-2.839, 14.442, 13.852], [-4.981, 13.299, 13.853], [-7.116, 12.05, 13.646], [-1.942, 17.808, 13.865], [-4.056, 16.576, 13.649], [-6.2, 15.378, 13.847], [-0.438, 10.254, 13.844], [-5.312, 18.706, 13.846], [0.488, 13.551, 13.856], [-0.864, 8.567, 15.495], [0.026, 11.902, 15.524], [-2.121, 10.698, 15.49], [0.916, 15.24, 15.498], [-1.184, 14.049, 15.492], [-3.313, 12.793, 15.495], [-5.441, 11.603, 15.464], [-0.277, 17.37, 15.466], [-2.384, 16.142, 15.465], [-4.513, 14.949, 15.494], [-6.642, 13.694, 15.488], [-3.612, 18.248, 15.462], [-5.702, 17.048, 15.489], [1.387, 16.9, 17.226], [-1.641, 12.358, 17.226], [-3.76, 11.146, 17.226], [-0.732, 15.689, 17.226], [-2.852, 14.477, 17.226], [-4.972, 13.266, 17.226], [-7.091, 12.055, 17.226], [-1.944, 17.808, 17.226], [-4.063, 16.597, 17.226], [-6.183, 15.386, 17.226], [-0.429, 10.238, 17.226], [-5.274, 18.717, 17.226], [0.479, 13.569, 17.226], [-0.884, 8.572, 18.96], [0.025, 11.904, 18.96], [-2.095, 10.692, 18.96], [0.933, 15.234, 18.96], [-1.186, 14.023, 18.96], [-3.306, 12.812, 18.96], [-5.426, 11.601, 18.96], [-0.278, 17.354, 18.96], [-2.398, 16.143, 18.96], [-4.517, 14.932, 18.96], [-6.637, 13.72, 18.96], [-3.609, 18.263, 18.96], [-5.729, 17.051, 18.96]]}, "structure_relaxed_by_DFT": {"cell_angstrom": [[3.937, 7.873, 0.0], [-7.873, 3.937, 0.0], [0.0, 0.0, 24.46]], "elements": ["Na", "Na", "Na", "Na", "Na", "Cl", "Cl", "Cl", "Cl", "Cl", "Na", "Na", "Na", "Na", "Na", "Cl", "Cl", "Cl", "Cl", "Cl", "Na", "Na", "Na", "Na", "Na", "Cl", "Cl", "Cl", "Cl", "Cl", "Ni", "Ni", "Ni", "Ni", "Ni", "Ni", "Ni", "Ni", "Ni", "Ni", "Ni", "Ni", "Ni", "Ni", "Ni", "Ni", "Ni", "Ni", "Ni", "Ni", "Ni", "Ni", "Ni", "Ni", "Ni", "Ni", "Ni", "Ni", "Ni", "Ni", "Ni", "Ni", "Ni", "Ni", "Ni", "Ni", "Ni", "Ni", "Ni", "Ni", "Ni", "Ni", "Ni", "Ni", "Ni", "Ni", "Ni", "Ni", "Ni", "Ni", "Ni", "Ni"], "positions_angstrom": [[-1.966, 5.905, 5.595], [-1.966, 9.842, 5.595], [-5.903, 5.905, 5.595], [1.97, 5.905, 5.595], [-1.966, 1.969, 5.595], [-3.935, 3.937, 5.5], [-3.935, 7.873, 5.5], [-7.872, 3.937, 5.5], [0.001, 3.937, 5.5], [0.001, 7.873, 5.5], [-3.937, 3.937, 8.342], [-3.937, 7.873, 8.342], [0.0, 0.0, 8.342], [0.0, 3.937, 8.342], [0.0, 7.873, 8.342], [-1.968, 5.905, 8.342], [-1.968, 9.842, 8.342], [-5.905, 5.905, 8.342], [1.968, 5.905, 8.342], [-1.968, 1.968, 8.342], [-2.01, 5.915, 11.11], [-1.917, 9.873, 11.105], [-5.888, 5.882, 11.106], [1.973, 5.928, 11.062], [-1.971, 2.039, 11.107], [-3.932, 3.954, 10.977], [-4.001, 7.897, 11.206], [-7.862, 3.891, 11.214], [0.007, 4.029, 11.208], [0.072, 7.902, 11.218], [1.41, 16.911, 13.864], [-1.625, 12.363, 13.854], [-3.767, 11.15, 13.636], [-0.724, 15.691, 13.641], [-2.839, 14.449, 13.855], [-4.985, 13.288, 13.863], [-7.09, 12.047, 13.65], [-1.943, 17.803, 13.883], [-4.059, 16.591, 13.653], [-6.199, 15.376, 13.852], [-0.438, 10.249, 13.851], [-5.301, 18.702, 13.852], [0.487, 13.549, 13.855], [-0.868, 8.564, 15.493], [0.025, 11.901, 15.53], [-2.115, 10.696, 15.494], [0.919, 15.239, 15.495], [-1.182, 14.041, 15.494], [-3.312, 12.795, 15.493], [-5.442, 11.599, 15.476], [-0.276, 17.37, 15.476], [-2.377, 16.137, 15.475], [-4.511, 14.945, 15.494], [-6.642, 13.698, 15.494], [-3.611, 18.241, 15.474], [-5.709, 17.046, 15.494], [1.388, 16.898, 17.261], [-1.64, 12.356, 17.261], [-3.76, 11.145, 17.261], [-0.732, 15.687, 17.261], [-2.852, 14.476, 17.261], [-4.971, 13.264, 17.261], [-7.091, 12.053, 17.261], [-1.943, 17.807, 17.261], [-4.063, 16.595, 17.261], [-6.182, 15.384, 17.261], [-0.429, 10.236, 17.261], [-5.274, 18.715, 17.261], [0.479, 13.567, 17.261], [-0.883, 8.571, 18.994], [0.025, 11.902, 18.994], [-2.094, 10.69, 18.994], [0.934, 15.233, 18.994], [-1.186, 14.022, 18.994], [-3.306, 12.81, 18.994], [-5.425, 11.599, 18.994], [-0.278, 17.352, 18.994], [-2.397, 16.141, 18.994], [-4.517, 14.93, 18.994], [-6.637, 13.719, 18.994], [-3.608, 18.261, 18.994], [-5.728, 17.05, 18.994]]}, "run_times": ["search of a film's placings with PET-MAD (82 atoms): 50 s on 16 vCPUs (AMD EPYC).", "r²SCAN+rVV10 relaxation of a slab, 5 runs (30 to 82 atoms): 28 to 332 s each on 16 vCPUs (AMD EPYC, Intel Xeon).", "r²SCAN+rVV10 levels of a slab (82 atoms): 142 s on 16 vCPUs (AMD EPYC)."]}